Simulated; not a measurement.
{"material": "amorphous Si₀.₆Al₀.₄O₁.₈ on InAs", "family": "amorphous insulators on silicon, germanium and other cubic channels", "design": {"channel": "InAs", "host": "Si", "guest": "Al", "share": 0.4, "nitrogen": 0}, "what": "one periodic stack of amorphous Si₀.₆Al₀.₄O₁.₈ and InAs(001), with two interfaces", "formula": "Al26In48As40O129Si39", "method": "A stack is periodic, with two abrupt interfaces on InAs(001), and has no native oxide, interlayer, hydrogen or fixed charge. Both of the channel's faces end in In. The insulator has just enough extra anions to take the electrons of the faces' cut bonds. The insulator was melted and quenched between the faces by the learned potential PET-MAD, with every mass set to 25 u, under restraints that keep the channel whole, its back bonds free of anions, the anions apart and the film unpolarised. Then r²SCAN relaxed it for up to about eight steps at one k-point, with the channel's inner planes held, and lined up the two sides by the potentials at their atoms. The insulator's edges are medians over 6 cells of the glass alone, which PET-MAD quenched and r²SCAN relaxed. They are from PBE0 with 1/ε∞ of exact exchange, in one snapshot of PET-MAD's zero-point and 300 K vibrations. The channel's edges are HSE06's at r²SCAN's lattice, with the valence edge raised as spin–orbit coupling raises r²SCAN's. The code is our DFT code, but for the channel's lattice and spin–orbit shift and the glass's ε∞, which are VASP's.", "check_against_measurements": {"summary": "This method failed its check, against internal photoemission from one group on 12 channels and photoemission from seven groups on silicon. Between channels, a change in the insulator's conduction edge over the channel's valence edge was 0.68 eV off (root mean square), where 0.5 was allowed and predicting no change gives 0.70. A change of insulator was 0.69 eV off for electrons, against 0.64, and 0.87 for holes, against 0.92. Without silica, both were about twice as far off as predicting no change. Against internal photoemission, the conduction edges of insulators other than silica lay 0.5 eV too low on silicon, on average, and 0.5 eV too high on germanium. Barriers for holes were 0.7 eV too high on average, and Al₂O₃'s and HfO₂'s on silicon 0.9 to 2.3 eV too high. Nine of the alloy channels weren't compared, SiGe among them. The channel's gap, which the barrier for electrons subtracts, is unchecked, as are the density, the permittivity and the bonds.", "properties": {}}, "caveats": ["The potential feels no long-range field, and it sets where the ions near the interface end up, and so the interface's dipole. Melting eight pairs again in r²SCAN moved their mean barriers by up to 0.7 eV, and the standard errors leave that out.", "A stack has a gap if r²SCAN gives it over 0.3 eV at its one k-point. The others are averaged in, and the mean is unsound if they are the majority.", "By our own rule, a cell is partly crystallised if its cations' strongest Bragg peak is over half a perfect crystal's. Glassy ones have 0.15 to 0.4 of it, and some lie between.", "The hybrid's gaps of these glasses can miss those of real films by about 2 eV either way. Silica's is 9.9 eV against a measured 8.9 (Afanas'ev and Stesmans, 2000)."], "this_stack": {"electron_barrier_ev": 5.902, "hole_barrier_ev": 2.571, "r2scan_gap_at_one_k_point_ev": 0.734}, "mean_of_all_stacks": {"electron_barrier_ev": 5.133, "hole_barrier_ev": 3.338, "percent_with_a_gap": 90.0}, "partly_crystallised": false, "strongest_bragg_peak_of_the_cations": 0.169, "mean_atom_of_the_channel_faces": {"bonds_to_insulator_anions": 2.312, "bonds_to_insulator_cations": 0.5, "bonds_along_the_face": 0.0, "share_with_under_four_bonds": 0.0}, "largest_force_left_ev_angstrom": 0.16, "quench_ps": 13.8, "structure_from_learned_potential": {"lattice_angstrom": [[12.219, 0.0, 0.0], [0.0, 12.219, 0.0], [0.0, 0.0, 35.689]], "sites_fractional": [["In", 0.0092, 0.0404, 0.4302], ["In", 0.2525, 0.2518, 0.4281], ["In", 0.9624, 0.4731, 0.4138], ["In", 0.26, 0.7799, 0.4318], ["In", 0.503, 0.0088, 0.4265], ["In", 0.7216, 0.2616, 0.4322], ["In", 0.4828, 0.5162, 0.4223], ["In", 0.7237, 0.7425, 0.4151], ["As", 0.1235, 0.37, 0.3837], ["As", 0.3723, 0.1279, 0.3842], ["As", 0.1187, 0.8904, 0.3896], ["As", 0.3576, 0.6421, 0.3826], ["As", 0.6093, 0.38, 0.3841], ["As", 0.8672, 0.1455, 0.3878], ["As", 0.6153, 0.887, 0.3799], ["As", 0.868, 0.6304, 0.3778], ["In", 0.9964, 0.2458, 0.3409], ["In", 0.2472, 0.9999, 0.3428], ["In", 0.0071, 0.7597, 0.3423], ["In", 0.2478, 0.501, 0.3415], ["In", 0.4969, 0.2485, 0.3411], ["In", 0.7582, 0.0093, 0.3429], ["In", 0.4965, 0.7489, 0.3403], ["In", 0.7412, 0.4941, 0.3404], ["As", 0.125, 0.125, 0.2996], ["As", 0.375, 0.375, 0.2996], ["As", 0.125, 0.625, 0.2996], ["As", 0.375, 0.875, 0.2996], ["As", 0.625, 0.125, 0.2996], ["As", 0.875, 0.375, 0.2996], ["As", 0.625, 0.625, 0.2996], ["As", 0.875, 0.875, 0.2996], ["In", 0.0, 0.0, 0.2568], ["In", 0.25, 0.25, 0.2568], ["In", 0.0, 0.5, 0.2568], ["In", 0.25, 0.75, 0.2568], ["In", 0.5, 0.0, 0.2568], ["In", 0.75, 0.25, 0.2568], ["In", 0.5, 0.5, 0.2568], ["In", 0.75, 0.75, 0.2568], ["As", 0.125, 0.375, 0.214], ["As", 0.375, 0.125, 0.214], ["As", 0.125, 0.875, 0.214], ["As", 0.375, 0.625, 0.214], ["As", 0.625, 0.375, 0.214], ["As", 0.875, 0.125, 0.214], ["As", 0.625, 0.875, 0.214], ["As", 0.875, 0.625, 0.214], ["In", 0.0, 0.25, 0.1712], ["In", 0.25, 0.0, 0.1712], ["In", 0.0, 0.75, 0.1712], ["In", 0.25, 0.5, 0.1712], ["In", 0.5, 0.25, 0.1712], ["In", 0.75, 0.0, 0.1712], ["In", 0.5, 0.75, 0.1712], ["In", 0.75, 0.5, 0.1712], ["As", 0.125, 0.125, 0.1284], ["As", 0.375, 0.375, 0.1284], ["As", 0.125, 0.625, 0.1284], ["As", 0.375, 0.875, 0.1284], ["As", 0.625, 0.125, 0.1284], ["As", 0.875, 0.375, 0.1284], ["As", 0.625, 0.625, 0.1284], ["As", 0.875, 0.875, 0.1284], ["In", 0.9948, 0.0071, 0.0864], ["In", 0.2625, 0.2377, 0.0852], ["In", 0.0146, 0.4832, 0.0862], ["In", 0.2531, 0.7471, 0.0869], ["In", 0.4969, 0.0065, 0.0865], ["In", 0.7519, 0.2524, 0.0826], ["In", 0.5075, 0.493, 0.0872], ["In", 0.744, 0.7538, 0.0891], ["As", 0.1175, 0.3361, 0.0439], ["As", 0.4019, 0.1349, 0.0367], ["As", 0.1241, 0.878, 0.0483], ["As", 0.3865, 0.623, 0.0463], ["As", 0.6279, 0.3821, 0.0388], ["As", 0.8837, 0.1246, 0.0344], ["As", 0.6122, 0.8691, 0.0465], ["As", 0.8732, 0.6194, 0.0548], ["In", 0.027, 0.2049, 0.9823], ["In", 0.2614, 0.9945, 0.0094], ["In", 0.997, 0.7392, 0.0146], ["In", 0.2601, 0.4712, 0.0206], ["In", 0.5241, 0.2748, 0.9846], ["In", 0.7673, 0.9635, 0.0082], ["In", 0.4974, 0.746, 0.9975], ["In", 0.741, 0.5401, 0.0058], ["O", 0.4359, 0.6426, 0.877], ["Si", 0.2459, 0.8124, 0.9515], ["O", 0.1299, 0.8713, 0.6462], ["O", 0.1334, 0.2114, 0.5983], ["O", 0.4424, 0.0099, 0.8567], ["O", 0.5828, 0.0953, 0.6746], ["Si", 0.3032, 0.4673, 0.4828], ["Si", 0.6627, 0.2367, 0.9042], ["O", 0.0704, 0.5918, 0.5258], ["O", 0.3956, 0.0059, 0.6508], ["Al", 0.8533, 0.4812, 0.4865], ["O", 0.8366, 0.3972, 0.4464], ["O", 0.3745, 0.5778, 0.4699], ["Si", 0.0686, 0.9581, 0.6731], ["O", 0.4071, 0.9374, 0.7787], ["O", 0.167, 0.9166, 0.9526], ["O", 0.5073, 0.2008, 0.5935], ["O", 0.6381, 0.2083, 0.9488], ["Si", 0.6745, 0.0503, 0.7028], ["Si", 0.8821, 0.3378, 0.8727], ["O", 0.7344, 0.9396, 0.6904], ["Si", 0.3933, 0.0761, 0.8988], ["O", 0.5451, 0.7143, 0.5065], ["Al", 0.2827, 0.4712, 0.5729], ["O", 0.242, 0.95, 0.8303], ["O", 0.4179, 0.2021, 0.8967], ["O", 0.4481, 0.3407, 0.83], ["O", 0.8503, 0.3681, 0.831], ["O", 0.8278, 0.0336, 0.7842], ["Si", 0.37, 0.2673, 0.8041], ["O", 0.825, 0.4706, 0.9651], ["O", 0.9134, 0.0165, 0.4756], ["O", 0.626, 0.9107, 0.8814], ["Al", 0.4714, 0.0611, 0.7616], ["O", 0.4785, 0.4058, 0.6225], ["Si", 0.4709, 0.326, 0.5874], ["O", 0.7727, 0.7628, 0.9138], ["Si", 0.046, 0.6579, 0.4853], ["O", 0.7761, 0.8896, 0.62], ["O", 0.8559, 0.8194, 0.9839], ["Al", 0.3015, 0.7194, 0.5926], ["O", 0.2001, 0.1898, 0.7167], ["O", 0.1528, 0.4081, 0.5573], ["Si", 0.4502, 0.1019, 0.6743], ["O", 0.7008, 0.7142, 0.8371], ["Al", 0.6195, 0.3907, 0.5146], ["O", 0.498, 0.5137, 0.7454], ["O", 0.2272, 0.498, 0.9573], ["Si", 0.6471, 0.6445, 0.4845], ["O", 0.1252, 0.975, 0.7137], ["O", 0.6786, 0.687, 0.9799], ["Al", 0.3277, 0.2477, 0.7139], ["Al", 0.8642, 0.1519, 0.7485], ["O", 0.4519, 0.0794, 0.4792], ["O", 0.6159, 0.619, 0.4402], ["O", 0.7635, 0.1372, 0.7152], ["O", 0.4083, 0.8073, 0.8359], ["Si", 0.0883, 0.4618, 0.5218], ["O", 0.5913, 0.3406, 0.8929], ["Si", 0.0613, 0.1098, 0.6121], ["Al", 0.4729, 0.3561, 0.6678], ["O", 0.948, 0.6391, 0.7262], ["O", 0.4436, 0.9004, 0.5294], ["O", 0.407, 0.6021, 0.9472], ["O", 0.1093, 0.1143, 0.8466], ["Al", 0.997, 0.1329, 0.8793], ["O", 0.7181, 0.7675, 0.4729], ["O", 0.1923, 0.8002, 0.5784], ["O", 0.3624, 0.3894, 0.6985], ["O", 0.3459, 0.487, 0.527], ["Si", 0.2208, 0.642, 0.7804], ["Si", 0.9649, 0.6102, 0.7696], ["O", 0.5764, 0.5275, 0.5028], ["O", 0.4269, 0.1486, 0.7966], ["O", 0.0524, 0.1025, 0.5226], ["Si", 0.8934, 0.9891, 0.8231], ["O", 0.7967, 0.7869, 0.5487], ["O", 0.0795, 0.0812, 0.6558], ["O", 0.1567, 0.6852, 0.464], ["O", 0.1611, 0.7102, 0.954], ["O", 0.2672, 0.0514, 0.9042], ["O", 0.1408, 0.145, 0.4563], ["O", 0.2649, 0.5374, 0.758], ["O", 0.6152, 0.003, 0.8142], ["O", 0.2659, 0.7563, 0.7636], ["O", 0.7939, 0.2586, 0.8953], ["Al", 0.8446, 0.6257, 0.6947], ["Si", 0.1681, 0.1114, 0.5012], ["O", 0.2314, 0.2137, 0.5202], ["O", 0.608, 0.0195, 0.7437], ["O", 0.1765, 0.1202, 0.9788], ["Al", 0.8278, 0.7476, 0.5055], ["O", 0.4142, 0.1137, 0.7202], ["O", 0.2742, 0.582, 0.5991], ["O", 0.6408, 0.1107, 0.4461], ["O", 0.961, 0.7553, 0.4899], ["O", 0.3666, 0.7935, 0.6268], ["O", 0.8756, 0.678, 0.7944], ["O", 0.4024, 0.2231, 0.6656], ["Al", 0.5734, 0.1557, 0.4876], ["Al", 0.37, 0.4561, 0.7424], ["O", 0.3542, 0.3167, 0.7614], ["O", 0.9969, 0.1283, 0.7379], ["O", 0.0881, 0.6391, 0.7841], ["O", 0.8673, 0.1971, 0.516], ["O", 0.7687, 0.3926, 0.5193], ["Si", 0.8694, 0.3147, 0.5352], ["O", 0.3334, 0.3331, 0.5795], ["Al", 0.6263, 0.8854, 0.6104], ["O", 0.6748, 0.6184, 0.7711], ["O", 0.0371, 0.3095, 0.7975], ["O", 0.238, 0.0015, 0.502], ["O", 0.3993, 0.4009, 0.9788], ["Si", 0.399, 0.6726, 0.834], ["O", 0.5371, 0.3751, 0.5527], ["Al", 0.7, 0.958, 0.7778], ["Si", 0.5414, 0.6191, 0.7671], ["O", 0.8909, 0.0867, 0.8532], ["O", 0.3851, 0.8571, 0.6994], ["O", 0.8281, 0.8922, 0.8427], ["O", 0.109, 0.5926, 0.0092], ["O", 0.0309, 0.1001, 0.925], ["Si", 0.7461, 0.7092, 0.7943], ["O", 0.6784, 0.9, 0.9593], ["Si", 0.3573, 0.4753, 0.9433], ["O", 0.9671, 0.3998, 0.5162], ["O", 0.3154, 0.7837, 0.9142], ["O", 0.8132, 0.745, 0.6732], ["Si", 0.8373, 0.2348, 0.611], ["Al", 0.4453, 0.5979, 0.5154], ["O", 0.3491, 0.3756, 0.4543], ["O", 0.7735, 0.5997, 0.4989], ["Si", 0.4989, 0.7913, 0.5435], ["Al", 0.1164, 0.2573, 0.8314], ["Si", 0.127, 0.5866, 0.9642], ["Si", 0.3692, 0.9253, 0.8227], ["Al", 0.4552, 0.3321, 0.8779], ["O", 0.9389, 0.9247, 0.6738], ["O", 0.9308, 0.1412, 0.6106], ["O", 0.9009, 0.4452, 0.8977], ["O", 0.3797, 0.8859, 0.4519], ["O", 0.6017, 0.2988, 0.4778], ["Al", 0.2107, 0.2663, 0.5643], ["O", 0.7291, 0.8245, 0.773], ["O", 0.6286, 0.1254, 0.8788], ["Al", 0.8616, 0.8799, 0.5766], ["Si", 0.1356, 0.0175, 0.8149], ["O", 0.8447, 0.2828, 0.7648], ["Al", 0.3834, 0.8085, 0.7435], ["O", 0.4696, 0.0095, 0.9287], ["O", 0.2541, 0.2652, 0.8262], ["O", 0.5836, 0.7928, 0.5762], ["O", 0.6029, 0.3481, 0.6848], ["O", 0.9715, 0.5553, 0.4661], ["O", 0.0014, 0.3449, 0.9552], ["Si", 0.1031, 0.8704, 0.6005], ["Si", 0.7512, 0.7806, 0.9572], ["O", 0.1714, 0.4453, 0.4858], ["O", 0.1709, 0.0736, 0.7766], ["Si", 0.1224, 0.0968, 0.7337], ["O", 0.02, 0.9526, 0.8133], ["Si", 0.5874, 0.0201, 0.8564], ["Si", 0.9332, 0.4501, 0.9415], ["Si", 0.4245, 0.8717, 0.6566], ["O", 0.8738, 0.0007, 0.5497], ["O", 0.9353, 0.4823, 0.7752], ["Si", 0.9238, 0.0706, 0.5167], ["Al", 0.7343, 0.3804, 0.6759], ["O", 0.4014, 0.6958, 0.5512], ["Al", 0.5675, 0.9086, 0.9271], ["O", 0.372, 0.4235, 0.9037], ["O", 0.0059, 0.2758, 0.8717], ["O", 0.723, 0.1911, 0.5945], ["O", 0.0989, 0.0017, 0.589], ["Si", 0.6144, 0.1321, 0.5772], ["Al", 0.3724, 0.9649, 0.4942], ["Al", 0.7422, 0.8102, 0.8684], ["O", 0.5552, 0.862, 0.6512], ["O", 0.8188, 0.2981, 0.6493], ["O", 0.2751, 0.6386, 0.8238], ["O", 0.7871, 0.5051, 0.685], ["O", 0.9807, 0.8273, 0.5947], ["O", 0.6048, 0.0112, 0.591], ["Al", 0.1607, 0.0501, 0.9354], ["O", 0.4998, 0.7339, 0.7511], ["O", 0.0165, 0.5573, 0.943], ["Si", 0.9172, 0.3608, 0.7905], ["O", 0.5145, 0.7753, 0.9359], ["Si", 0.4188, 0.7003, 0.9158], ["Si", 0.8206, 0.8722, 0.6643], ["O", 0.3333, 0.8349, 0.9861], ["O", 0.6183, 0.1464, 0.5326], ["O", 0.882, 0.3241, 0.5791], ["O", 0.4894, 0.6132, 0.8097]]}, "structure_after_r2scan": {"lattice_angstrom": [[12.219, 0.0, 0.0], [0.0, 12.219, 0.0], [0.0, 0.0, 35.689]], "sites_fractional": [["In", 0.0069, 0.0374, 0.4316], ["In", 0.2534, 0.2449, 0.4303], ["In", 0.9641, 0.4678, 0.4149], ["In", 0.2613, 0.7745, 0.433], ["In", 0.504, 0.005, 0.4263], ["In", 0.7225, 0.2579, 0.4335], ["In", 0.4845, 0.5117, 0.4243], ["In", 0.7256, 0.7367, 0.4173], ["As", 0.1273, 0.3668, 0.385], ["As", 0.3728, 0.1259, 0.3845], ["As", 0.1188, 0.8875, 0.3909], ["As", 0.3611, 0.6392, 0.3837], ["As", 0.6109, 0.378, 0.3851], ["As", 0.8683, 0.1438, 0.388], ["As", 0.6195, 0.8821, 0.3809], ["As", 0.8706, 0.6275, 0.3792], ["In", 0.9979, 0.2464, 0.3417], ["In", 0.2458, 0.9983, 0.3438], ["In", 0.0073, 0.7589, 0.3432], ["In", 0.2483, 0.5009, 0.3426], ["In", 0.4971, 0.2487, 0.3419], ["In", 0.7584, 0.0081, 0.3436], ["In", 0.497, 0.7485, 0.3411], ["In", 0.7415, 0.4944, 0.3414], ["As", 0.125, 0.125, 0.2996], ["As", 0.375, 0.375, 0.2996], ["As", 0.125, 0.625, 0.2996], ["As", 0.375, 0.875, 0.2996], ["As", 0.625, 0.125, 0.2996], ["As", 0.875, 0.375, 0.2996], ["As", 0.625, 0.625, 0.2996], ["As", 0.875, 0.875, 0.2996], ["In", 0.0, 0.0, 0.2568], ["In", 0.25, 0.25, 0.2568], ["In", 0.0, 0.5, 0.2568], ["In", 0.25, 0.75, 0.2568], ["In", 0.5, 0.0, 0.2568], ["In", 0.75, 0.25, 0.2568], ["In", 0.5, 0.5, 0.2568], ["In", 0.75, 0.75, 0.2568], ["As", 0.125, 0.375, 0.214], ["As", 0.375, 0.125, 0.214], ["As", 0.125, 0.875, 0.214], ["As", 0.375, 0.625, 0.214], ["As", 0.625, 0.375, 0.214], ["As", 0.875, 0.125, 0.214], ["As", 0.625, 0.875, 0.214], ["As", 0.875, 0.625, 0.214], ["In", 0.0, 0.25, 0.1712], ["In", 0.25, 0.0, 0.1712], ["In", 0.0, 0.75, 0.1712], ["In", 0.25, 0.5, 0.1712], ["In", 0.5, 0.25, 0.1712], ["In", 0.75, 0.0, 0.1712], ["In", 0.5, 0.75, 0.1712], ["In", 0.75, 0.5, 0.1712], ["As", 0.125, 0.125, 0.1284], ["As", 0.375, 0.375, 0.1284], ["As", 0.125, 0.625, 0.1284], ["As", 0.375, 0.875, 0.1284], ["As", 0.625, 0.125, 0.1284], ["As", 0.875, 0.375, 0.1284], ["As", 0.625, 0.625, 0.1284], ["As", 0.875, 0.875, 0.1284], ["In", 0.9945, 0.0061, 0.0861], ["In", 0.2692, 0.2297, 0.0863], ["In", 0.0208, 0.4809, 0.0825], ["In", 0.2558, 0.7416, 0.0865], ["In", 0.5028, 0.0, 0.0867], ["In", 0.7536, 0.2508, 0.0825], ["In", 0.5113, 0.49, 0.0869], ["In", 0.7532, 0.745, 0.0876], ["As", 0.1185, 0.3154, 0.0452], ["As", 0.4101, 0.1312, 0.0375], ["As", 0.1266, 0.8774, 0.0493], ["As", 0.387, 0.614, 0.0456], ["As", 0.6292, 0.3775, 0.0382], ["As", 0.8833, 0.1218, 0.0338], ["As", 0.6144, 0.8602, 0.0466], ["As", 0.8868, 0.6219, 0.0491], ["In", 0.0344, 0.1889, 0.9818], ["In", 0.271, 0.9893, 0.0119], ["In", 0.9991, 0.7573, 0.008], ["In", 0.2693, 0.4467, 0.0232], ["In", 0.5293, 0.2613, 0.9838], ["In", 0.7582, 0.967, 0.007], ["In", 0.5016, 0.7349, 0.9982], ["In", 0.7475, 0.5306, 0.0044], ["O", 0.4319, 0.6284, 0.8796], ["Si", 0.2313, 0.7949, 0.9563], ["O", 0.1329, 0.8612, 0.6469], ["O", 0.1328, 0.2007, 0.599], ["O", 0.4427, 0.9972, 0.8581], ["O", 0.5881, 0.0805, 0.6767], ["Si", 0.3073, 0.4571, 0.4846], ["Si", 0.6662, 0.2234, 0.9056], ["O", 0.076, 0.5824, 0.5263], ["O", 0.3997, 0.9924, 0.6534], ["Al", 0.8562, 0.4712, 0.4883], ["O", 0.8379, 0.3913, 0.447], ["O", 0.3774, 0.5682, 0.4715], ["Si", 0.0703, 0.9461, 0.6742], ["O", 0.4096, 0.9231, 0.7808], ["O", 0.1494, 0.8934, 0.9492], ["O", 0.5095, 0.1861, 0.5932], ["O", 0.6457, 0.1893, 0.95], ["Si", 0.6794, 0.0356, 0.7051], ["Si", 0.8868, 0.3306, 0.8751], ["O", 0.7376, 0.9246, 0.6921], ["Si", 0.3906, 0.0625, 0.8998], ["O", 0.5478, 0.7046, 0.5079], ["Al", 0.2873, 0.459, 0.5747], ["O", 0.2429, 0.9376, 0.8318], ["O", 0.4149, 0.1884, 0.8979], ["O", 0.4521, 0.3275, 0.8321], ["O", 0.857, 0.3646, 0.8335], ["O", 0.8305, 0.0208, 0.7858], ["Si", 0.3748, 0.2536, 0.8061], ["O", 0.8282, 0.4309, 0.97], ["O", 0.9047, 0.0121, 0.4751], ["O", 0.6237, 0.898, 0.8823], ["Al", 0.4769, 0.0465, 0.7643], ["O", 0.4817, 0.3896, 0.6245], ["Si", 0.474, 0.312, 0.5889], ["O", 0.775, 0.7553, 0.9145], ["Si", 0.0487, 0.6484, 0.4863], ["O", 0.7796, 0.8763, 0.6216], ["O", 0.8529, 0.8254, 0.9827], ["Al", 0.304, 0.709, 0.5943], ["O", 0.2052, 0.176, 0.718], ["O", 0.1573, 0.3978, 0.5584], ["Si", 0.4555, 0.0874, 0.6772], ["O", 0.7009, 0.7021, 0.8389], ["Al", 0.6231, 0.3816, 0.5169], ["O", 0.4995, 0.5024, 0.7476], ["O", 0.2285, 0.4932, 0.9576], ["Si", 0.6503, 0.6355, 0.4862], ["O", 0.127, 0.964, 0.7148], ["O", 0.6822, 0.6789, 0.9795], ["Al", 0.3331, 0.2341, 0.7163], ["Al", 0.8671, 0.1388, 0.7512], ["O", 0.454, 0.0734, 0.4792], ["O", 0.6191, 0.6122, 0.4414], ["O", 0.7684, 0.1228, 0.7171], ["O", 0.4065, 0.7941, 0.8389], ["Si", 0.0926, 0.452, 0.5231], ["O", 0.5894, 0.3262, 0.8972], ["Si", 0.0618, 0.0982, 0.613], ["Al", 0.4783, 0.3427, 0.6702], ["O", 0.9486, 0.6321, 0.7287], ["O", 0.4464, 0.8906, 0.5289], ["O", 0.4191, 0.5791, 0.9502], ["O", 0.111, 0.1037, 0.8481], ["Al", 0.9982, 0.1237, 0.8805], ["O", 0.7212, 0.7593, 0.4748], ["O", 0.1966, 0.7905, 0.5792], ["O", 0.3672, 0.3758, 0.7005], ["O", 0.3498, 0.4767, 0.5286], ["Si", 0.2227, 0.627, 0.7825], ["Si", 0.9662, 0.5971, 0.7716], ["O", 0.5796, 0.5175, 0.5036], ["O", 0.4318, 0.1348, 0.7988], ["O", 0.052, 0.0831, 0.5217], ["Si", 0.8953, 0.9782, 0.8249], ["O", 0.799, 0.7719, 0.5508], ["O", 0.0783, 0.0692, 0.6566], ["O", 0.1569, 0.6748, 0.463], ["O", 0.1412, 0.6998, 0.9694], ["O", 0.2657, 0.0327, 0.9047], ["O", 0.1407, 0.1374, 0.4569], ["O", 0.2671, 0.5222, 0.7602], ["O", 0.616, 0.9893, 0.8154], ["O", 0.2692, 0.7411, 0.7658], ["O", 0.7963, 0.2502, 0.8962], ["Al", 0.8481, 0.6131, 0.6967], ["Si", 0.1681, 0.0996, 0.5018], ["O", 0.2286, 0.2029, 0.5211], ["O", 0.612, 0.004, 0.7456], ["O", 0.1813, 0.0987, 0.9784], ["Al", 0.8313, 0.7373, 0.5074], ["O", 0.4196, 0.0989, 0.7228], ["O", 0.2788, 0.5711, 0.6001], ["O", 0.6413, 0.1066, 0.4452], ["O", 0.9637, 0.7461, 0.4907], ["O", 0.3693, 0.7825, 0.6283], ["O", 0.8774, 0.661, 0.7977], ["O", 0.4094, 0.2088, 0.668], ["Al", 0.5771, 0.1473, 0.4883], ["Al", 0.3731, 0.4422, 0.7446], ["O", 0.3596, 0.3026, 0.7633], ["O", 0.9999, 0.1185, 0.7395], ["O", 0.0899, 0.6239, 0.7859], ["O", 0.8719, 0.1884, 0.5179], ["O", 0.7727, 0.3825, 0.5209], ["Si", 0.8737, 0.3056, 0.5374], ["O", 0.3367, 0.3202, 0.5803], ["Al", 0.6298, 0.8742, 0.6124], ["O", 0.6766, 0.6039, 0.7736], ["O", 0.0403, 0.2985, 0.7994], ["O", 0.2405, 0.9915, 0.5005], ["O", 0.3949, 0.3803, 0.9799], ["Si", 0.3981, 0.659, 0.8365], ["O", 0.5389, 0.3639, 0.5541], ["Al", 0.7039, 0.9431, 0.7798], ["Si", 0.5432, 0.6064, 0.7701], ["O", 0.8927, 0.0768, 0.8545], ["O", 0.3886, 0.8407, 0.7014], ["O", 0.8285, 0.8821, 0.8442], ["O", 0.1234, 0.5527, 0.018], ["O", 0.0311, 0.0889, 0.9262], ["Si", 0.7485, 0.6946, 0.7965], ["O", 0.6698, 0.8896, 0.9595], ["Si", 0.3566, 0.4593, 0.945], ["O", 0.971, 0.3908, 0.5175], ["O", 0.2932, 0.7387, 0.9212], ["O", 0.8156, 0.7293, 0.6736], ["Si", 0.8404, 0.2242, 0.6119], ["Al", 0.4487, 0.5884, 0.5174], ["O", 0.3532, 0.3667, 0.4555], ["O", 0.7766, 0.59, 0.4997], ["Si", 0.5008, 0.7829, 0.5447], ["Al", 0.1201, 0.2468, 0.8331], ["Si", 0.1251, 0.5652, 0.9734], ["Si", 0.3697, 0.9116, 0.8245], ["Al", 0.4552, 0.3181, 0.8799], ["O", 0.9419, 0.9096, 0.675], ["O", 0.9311, 0.128, 0.6101], ["O", 0.9071, 0.4353, 0.9016], ["O", 0.3827, 0.8814, 0.4509], ["O", 0.6062, 0.2908, 0.4795], ["Al", 0.2125, 0.2548, 0.5657], ["O", 0.7346, 0.81, 0.7748], ["O", 0.6306, 0.1142, 0.8794], ["Al", 0.8631, 0.8675, 0.578], ["Si", 0.1372, 0.0063, 0.8166], ["O", 0.8462, 0.2683, 0.7686], ["Al", 0.3866, 0.7948, 0.746], ["O", 0.4665, 0.9979, 0.9301], ["O", 0.2578, 0.2516, 0.8275], ["O", 0.5855, 0.7851, 0.5773], ["O", 0.6086, 0.3355, 0.6868], ["O", 0.9735, 0.5461, 0.4673], ["O", 0.0181, 0.3309, 0.9552], ["Si", 0.1066, 0.8604, 0.6013], ["Si", 0.75, 0.7764, 0.9572], ["O", 0.1753, 0.4347, 0.4869], ["O", 0.1725, 0.0609, 0.7781], ["Si", 0.125, 0.0853, 0.7352], ["O", 0.0217, 0.941, 0.8154], ["Si", 0.5875, 0.0084, 0.8576], ["Si", 0.9379, 0.4313, 0.9457], ["Si", 0.4278, 0.8581, 0.6588], ["O", 0.8719, 0.9862, 0.5495], ["O", 0.9369, 0.4684, 0.7748], ["Si", 0.9214, 0.0593, 0.5173], ["Al", 0.74, 0.3668, 0.6782], ["O", 0.4036, 0.6873, 0.5523], ["Al", 0.5605, 0.8948, 0.9272], ["O", 0.3701, 0.4084, 0.9053], ["O", 0.009, 0.266, 0.8734], ["O", 0.7265, 0.1863, 0.5931], ["O", 0.1025, 0.9917, 0.5896], ["Si", 0.6193, 0.1205, 0.5778], ["Al", 0.3764, 0.9578, 0.4943], ["Al", 0.7418, 0.8001, 0.8693], ["O", 0.5583, 0.8482, 0.6528], ["O", 0.8208, 0.2833, 0.6508], ["O", 0.2748, 0.6238, 0.8261], ["O", 0.7949, 0.4908, 0.6866], ["O", 0.9848, 0.8174, 0.5946], ["O", 0.6144, 0.0006, 0.5928], ["Al", 0.1582, 0.0287, 0.9354], ["O", 0.5036, 0.7223, 0.7542], ["O", 0.0101, 0.5444, 0.9533], ["Si", 0.9202, 0.3497, 0.7926], ["O", 0.5012, 0.765, 0.9371], ["Si", 0.4112, 0.6783, 0.9194], ["Si", 0.8234, 0.8573, 0.6659], ["O", 0.324, 0.8308, 0.9875], ["O", 0.6216, 0.1301, 0.5328], ["O", 0.8885, 0.3158, 0.5811], ["O", 0.4899, 0.6005, 0.8126]]}, "definitions": "The barrier for holes is the channel's valence edge less the insulator's, and that for electrons is the insulator's conduction edge less the channel's. By our own rule, the glass's valence edge passes over one filled level for every 20 anions, which in oxides usually puts it 0.2 to 0.7 eV under the highest, and with nitrogen can put it further. Its conduction edge passes over up to as many empty levels that are spread over fewer than ten atoms.", "run_times": ["r²SCAN and HSE06 on the channel's crystal in our DFT code (8 atoms): 52 s on 16 vCPUs (AMD EPYC).", "melt, quench and vibrations of the glass with PET-MAD, 6 runs (112 atoms): 2,626 to 3,510 s each on 4 vCPUs (AMD EPYC).", "r²SCAN relaxation of the glass in our DFT code, 6 runs (112 atoms): 91 to 248 s each on 16 vCPUs (AMD EPYC, Intel Xeon).", "levels of the glass in our DFT code, once with HSE06 and twice with dielectric-dependent PBE0, 6 runs (112 atoms): 170 to 353 s each on 16 vCPUs (AMD EPYC, Intel Xeon).", "melt and quench of the insulator on the channel with PET-MAD, 10 runs (282 atoms): 1,444 to 2,206 s each on 16 vCPUs (AMD EPYC).", "r²SCAN relaxation of the stack in our DFT code, 10 runs (282 atoms): 277 to 1,041 s each on 16 vCPUs (AMD EPYC, Intel Xeon)."]}